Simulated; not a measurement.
{"formula": "Ba3InGaSn2", "space_group": "Imm2", "property": "surface energy and work function", "of": {"face": "(1 0 1)", "terminations": ["Ba, with Sn at 0.82 Å, Ba at 1.43 Å, Sn at 2.09 Å, Ba at 2.91 Å and Ga at 3.43 Å beneath it as cut", "In, with Ga at 0.57 Å beneath it as cut"]}, "method": {"name": "r²SCAN on a slab", "program": "dft", "known_error": "In our r²SCAN tests, work functions were 0.2 eV too low on average and up to 0.7 (37 faces of 16 crystals), and five elements' mean surface energies within 21% of measurement; compounds' are untested."}, "notes": ["The surface stress is rough: in our test on one face of a metal, it went from 0.8 to 1.9 N/m with the mesh and the thickness.", "The cut breaks 7.1 Ba–Ba (4.39 to 4.54 Å), 7.1 Ba–In (3.69 to 3.75 Å), 7.1 Ba–Sn (3.63 Å), 3.5 Ba–Ga (3.75 Å), 1.8 Ga–Sn (2.78 Å) and 1.8 In–Sn (2.89 Å) bonds per nm², for the two new faces together.", "The slab's two sides differ, so its energy and stress are their means, and any pair of numbers is in the order of the terminations.", "The slab is bare and stoichiometric. A learned potential (PET-OMat) chose its cut and starting positions, from which r²SCAN relaxed it, with its middle held. A reconstruction may have been missed, and no other thickness was tried.", "The values leave out spin–orbit coupling."], "values": {"mean_surface_energy_J_per_m2": 0.68, "work_function_eV": [2.31, 3.38], "mean_tensile_surface_stress_averaged_over_directions_N_per_m": 0.6, "outer_atoms_move_out_from_slab_middle_A": [{"Ba": -0.23}, {"In": -0.42}]}, "structure": {"cell": {"a": 4.677, "b": 5.259, "c": 20.936}, "sites": [["Ba", "2a", 0, 0, 0], ["Ba", "2a", 0, 0, 0.3634], ["Ba", "2b", 0, 0.5, 0.6776], ["In", "2b", 0, 0.5, 0.24], ["Ga", "2b", 0, 0.5, 0.1152], ["Sn", "2a", 0, 0, 0.5435], ["Sn", "2a", 0, 0, 0.8207]], "relaxed_in": "r²SCAN", "starting_structure": "a calculated one from the Open Quantum Materials Database", "slab": {"atoms": 21, "thickness_A": 13.7, "surface_cell": {"a": 5.26, "b": 11.04, "gamma": 103.8}}}, "ground_state": {"method": "r²SCAN", "program": "dft", "energy_above_hull_meV_per_atom": 15, "magnetic_order": "none"}, "notes_on_the_results": {"notes": ["Another cut of this face gives 0.69 J/m², as the mean of its two sides."]}, "run_times": {"this_property": ["The learned potential PET-OMat, first guess at the structure, which DFT may not use (7 atoms): 9 s on 4 vCPUs (AMD EPYC).", "The learned potential PET-OMat, screening and relaxations of candidate slabs, 3 runs (at most 112 atoms): from 50 s (1 face) to 2.2 min (13 faces) on 16 vCPUs (AMD EPYC), summing to 4.0 min.", "r²SCAN relaxation in a fixed cell, 5 runs (cell with vacuum): from 54 s (14 atoms, 56 k-points, 5 steps) to 2.4 min (21 atoms, 32 k-points, 6 steps) on 16 vCPUs (Intel Xeon), summing to 8.6 min.", "r²SCAN single point, 8 runs: from 19 s (14 atoms, 132 k-points, cell with vacuum) to 2.4 min (21 atoms, 60 k-points, cell with vacuum) on 16 vCPUs, summing to 13 min.", "Together these used 6.7 vCPU-hours.", "These runs were for 5 cuts of its faces together."]}}